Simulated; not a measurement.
{"formula": "Th2PON", "space_group": "P3m1", "property": "lattice thermal conductivity", "of": {"temperature_K": 600}, "method": {"name": "the phonons' Boltzmann equation with three-phonon, four-phonon and isotope scattering, and wave-like tunnelling between branches, on forces from r²SCAN", "program": "The DFT code, phono3py 4.13 and FourPhonon 1.3, with our own scripts for the force constants", "known_error": "In our test of r²SCAN near 300 K on 44 crystals that are bonded in three dimensions, it lay typically 13% above single crystals' measured values and 50% above polycrystals', and one in ten was off by a factor of 2."}, "notes": ["The crystal is taken as perfectly ordered, and any mixing of its elements on one kind of site, as in a solid solution, would usually lower the conductivity, and greatly if their masses differ widely.", "The conductivity is a mean over directions, for the perfect lattice as it is at 0 K, whether or not that survives to this temperature.", "The force constants were fitted to the forces in 166 randomly displaced supercells, with Born charges found by perturbation theory with r²SCAN.", "The strongest bonds set the cubic forces' share, which says little of a loosely held atom.", "The carriers' medians are weighted by the heat that each mode carries, and that of the free path needn't be the product of the other two. These medians follow whichever modes still carry the heat, so more scattering can raise them.", "Branches are counted from the lowest at each wavevector.", "The phonons' mesh has 2,601 wavevectors, and a listed mode's share of the heat is that of all its equivalent wavevectors together. The modes nearest Γ also stand for the longer waves that the mesh misses, so their shares, and those of the lowest frequencies, depend on the mesh.", "Tunnelling between branches is in the conductivity, and is left out of the shares of the heat and of the medians.", "An element's sites are numbered in the order in which the structure lists them.", "Wavevectors q are in the reciprocal axes of the conventional cell.", "The vibrations are calculated without spin–orbit coupling, which can shift them with such heavy atoms.", "The remaining notes are on the crystal's structure and ground state.", "The gap in r²SCAN is typically 20 to 30% too narrow, by our tests."], "structure": {"cell": {"a": 4.034, "c": 6.865}, "sites": [["Th", "1a", 0, 0, 0], ["Th", "1b", "1/3", "2/3", 0.4452], ["P", "1c", "2/3", "1/3", 0.714], ["O", "1a", 0, 0, 0.3533], ["N", "1b", "1/3", "2/3", 0.1027]], "relaxed_in": "r²SCAN", "starting_structure": "a calculated one from the Materials Project"}, "values": {"conductivity_W_per_m_K": 6.6, "conductivity_by_axis_W_per_m_K": {"a": 7.0, "b": 7.0, "c": 5.9}, "isotopically_pure_conductivity_W_per_m_K": 6.6, "conductivity_in_100_nm_grains_W_per_m_K": 4.2, "conductivity_by_axis_within_one_100_nm_grain_W_per_m_K": {"a": 4.7, "b": 4.7, "c": 3.2}, "frequency_below_which_heat_is_carried_in_100_nm_grains_cm-1": {"50%": 76, "90%": 154}, "percent_of_heat_by_the_lowest_three_branches_in_100_nm_grains": 74, "lattice_thermal_diffusivity_mm2_per_s": 3.2, "isochoric_heat_capacity_MJ_per_m3_K": 2.06, "heat_carriers": {"median_free_path_nm": 38, "median_speed_km_per_s": 2.6, "median_lifetime_ps": 15, "percent_of_heat_capacity_that_carries_half_the_heat": 1.3}, "frequency_below_which_heat_is_carried_cm-1": {"50%": 60, "90%": 119}, "percent_of_heat_by_frequency_cm-1": {"0 to 20": 4, "20 to 40": 27, "40 to 60": 18, "60 to 80": 19, "80 to 100": 14, "100 to 120": 7, "120 to 140": 3, "140 to 160": 1, "160 to 180": 1, "over 180": 5}, "percent_of_heat_by_branch": {"1": 31, "2": 24, "3": 27, "4": 7, "5": 5, "6": 2, "7 to 15": 5}, "modes_that_carry_the_most_heat": [{"branch": 3, "at": "q = (1/17, 0, 0)", "equivalent_wavevectors": 6, "frequency_cm-1": 29, "speed_km_per_s": 5.0, "lifetime_ps": 62, "percent_of_heat": 4.3}, {"branch": 3, "at": "q = (0, 0, 1/9)", "equivalent_wavevectors": 2, "frequency_cm-1": 27, "speed_km_per_s": 5.0, "lifetime_ps": 160, "percent_of_heat": 4.0}, {"branch": 3, "at": "q = (1/17, 0, 1/9)", "equivalent_wavevectors": 6, "frequency_cm-1": 40, "speed_km_per_s": 5.0, "lifetime_ps": 50, "percent_of_heat": 2.9}, {"branch": 1, "at": "q = (1/17, 0, 0)", "equivalent_wavevectors": 6, "frequency_cm-1": 15, "speed_km_per_s": 2.7, "lifetime_ps": 110, "percent_of_heat": 2.2}, {"branch": 2, "at": "q = (0, 1/17, 1/9)", "equivalent_wavevectors": 6, "frequency_cm-1": 22, "speed_km_per_s": 2.7, "lifetime_ps": 120, "percent_of_heat": 2.2}, {"branch": 1, "at": "q = (0, 1/17, 1/9)", "equivalent_wavevectors": 6, "frequency_cm-1": 22, "speed_km_per_s": 2.8, "lifetime_ps": 88, "percent_of_heat": 1.6}, {"branch": 1, "at": "q = (1/17, 1/17, 0)", "equivalent_wavevectors": 6, "frequency_cm-1": 26, "speed_km_per_s": 2.6, "lifetime_ps": 110, "percent_of_heat": 1.5}, {"branch": 3, "at": "q = (1/17, 1/17, 1/9)", "equivalent_wavevectors": 12, "frequency_cm-1": 56, "speed_km_per_s": 4.7, "lifetime_ps": 17, "percent_of_heat": 1.4}], "heat_capacity_weighted_anharmonic_linewidth_percent_of_frequency": 2.5, "cubic_forces_at_classical_thermal_displacements_percent_of_harmonic": 17, "four_phonon_percent_of_heat_carrying_phonons_scattering": 8, "tunnelling_percent_of_conductivity": 2}, "ground_state": {"method": "r²SCAN", "program": "dft", "energy_above_hull_meV_per_atom": 0, "magnetic_order": "none"}, "notes_on_the_results": {"notes": ["The conductivity would be 9% higher without four-phonon scattering, and unchanged in the relaxation-time approximation.", "Our own correction for the longest sound waves, which phono3py's mesh samples poorly, gives 10% of the conductivity.", "The grains' walls are taken to scatter every phonon. The conductivity in grains includes 0.15 W/(m K) of tunnelling, which was calculated again with the walls' scattering added to the modes' widths. The values by axis within one grain include tunnelling.", "By the fitted force constants, the lowest optical mode at Γ is 92 cm⁻¹, moving the atoms mostly perpendicular to c, with 99% of its kinetic energy on Th (51% on Th1 and 49% on Th2); and the lowest mode of the waves that double the cell, at A, is 59 cm⁻¹, moving the atoms mostly perpendicular to c, with 95% of its kinetic energy on Th (49% on Th2 and 47% on Th1). A mode can be low because its atoms are heavy, so these shares needn't show which atom is held most loosely.", "A separate calculation of its harmonic spectrum, by frozen waves, found no imaginary mode at its own wavevectors."]}, "run_times": {"this_property": ["Drawing of randomly displaced supercells: 1 s on 4 vCPUs (AMD EPYC).", "r²SCAN single point, 160 runs: from 8 s (20 atoms, 2×2×2 k-mesh) to 65 s (30 atoms, 12 k-points) on 4 vCPUs, summing to 60 min.", "r²SCAN single point, 10 runs (30 atoms): from 10 s (18 k-points) to 22 s (36 k-points) on 16 vCPUs (AMD EPYC), summing to 2.4 min.", "r²SCAN DFPT permittivity and Born charges with their ground state (5 atoms, 196 k-points, further k-points of its own for the field's response): 20 s on 4 vCPUs (AMD EPYC).", "phono3py and FourPhonon, phonon Boltzmann transport with three-phonon scattering and randomly sampled four-phonon processes, after a fit of force constants to given forces (5 atoms, 2,601 three-phonon q-points): 2.5 min on 16 vCPUs (Intel Xeon).", "Together these used 5.3 vCPU-hours."]}}